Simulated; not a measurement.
{"material": "amorphous SiO₂/largely crystalline HfO₂ with an oxide layer of 50% Al and 50% Eu", "family": "dipole layers between amorphous silica and largely crystalline hafnia", "design": {"dopant": "Eu", "codopant": "Al", "share": 50}, "added_cations_1e14_per_cm2": {"Al": 3.63, "Eu": 3.63}, "method": "Learned potentials made this structure. NEP89 quenched the two films, and PET-MAD relaxed them, and then, with every mass set to 25 u, melted the middle of the stack at 5000 K, held it at 3200 K for 4.5 ps, cooled it to 1400 K in 9 ps and then to 100 K, and relaxed it. r²SCAN in VASP at 420 eV (PAW, Γ point, dipole correction) then relaxed it for up to 12 steps, towards 0.12 eV/Å. Atoms tagged 0 stayed where the potentials put them, and those tagged 2 moved as one body. A threshold shift is the vacuum step of a blank, which is the same stack with a layer of HfO₂, less this stack's. The learned potential is poor for open 4f shells, so it melted Y in place of Eu, and only the DFT relaxation tells the two apart. There Eu is trivalent, with its 4f electrons held in the core, so their levels are left out of the gap. Our DFT code has no PAW file of Eu, Gd or Yb with 4f in the core, so VASP calculated these cells. The undoped ones are our DFT code's.", "check_against_measurements": "This method missed its check: for six elements, differences between mean shifts were 0.32 V off, where 0.25 was allowed and predicting no change gives 0.44. That supports a large change's direction, and not its size. The other quantities are unchecked. Measured with Al alone, in other stacks: +40 mV for each 10¹⁴/cm² (Suarez-Segovia et al., IEEE Electron Device Letters), and +0.12 V for 0.56 nm of its oxide (Zheng et al., IEEE Transactions on Electron Devices, 2022). No measured shift was compared for Eu.", "limits": "There is no silicon channel, gate metal or fixed charge, and the layer was put at the interface by hand. The potentials have no explicit long-range electrostatics. PET-MAD's energies favour large dipoles more than r²SCAN's do, so it probably exaggerates differences between layers. The slab's free faces can set its gap. The melt's height is fixed by an assumed volume for each oxide, which the added thickness mostly repeats.", "note": "This is one small glass. Its step scatters from glass to glass by 0.6 to 1.2 V, depending on the layer, so only the mean of many is a prediction. A state's shares are of its weight inside VASP's PAW spheres, and another division would give other shares.", "zero_of_the_shifts": "The blank only adds HfO₂ to HfO₂, which should shift nothing, yet its vacuum step lies 0.26 ± 0.05 V from that of the stack with no layer, for an unknown cause. So the zero of these shifts is unsure by about that much, and those from the blank were mostly more negative than the measured ones. This layer's mean shift is negative from the blank and positive from the stack with no layer, so the calculation doesn't show which way it moves a threshold.", "threshold_shift_of_all_cells_V": {"mean": -0.202, "standard_error": 0.072, "cells": 128, "mean_from_the_stack_with_no_layer": 0.062}, "r2SCAN": {"vacuum_step_hafnia_less_silica_eV": -0.862, "slab_gap_eV": 4.21, "highest_filled_state_shares": {"O": 0.9, "Si": 0.0, "Hf": 0.06, "Eu": 0.04, "Al": 0.0}, "lowest_empty_state_shares": {"O": 0.14, "Si": 0.0, "Hf": 0.86, "Eu": 0.0, "Al": 0.0}, "threshold_shift_V": -0.561, "largest_force_left_eV_per_angstrom": 0.244, "dopants": {"Al": {"effective_coordination_number": 3.95, "oxygen_bond_angstrom": 1.759, "share_of_its_oxygens_on_Si": 0.36, "share_of_its_oxygens_on_Hf": 0.5}, "Eu": {"effective_coordination_number": 6.09, "oxygen_bond_angstrom": 2.338, "share_of_its_oxygens_on_Si": 0.32, "share_of_its_oxygens_on_Hf": 0.64}}, "Si_O_Si_bridges": 43, "oxygens_on_one_Si": 10, "O_O_bonds": 0}, "structure_from_the_learned_potentials": {"cell_angstrom": [10.5, 10.5, 29.0], "elements": "O O Si O O O O O O Si Si O Si Si Si O O O Si O O O Si O O O Si Si O O Si O O O Si O Si O O Si O O O O O Si O Si O Si Si O O Si Si Si O O O O O Si O O O O Si Si O O O O Hf Hf O Hf O O Hf O Hf O O Hf Hf O Hf O Hf O O O O O O Hf O O O O O Hf O Hf O O Hf Hf O O Hf O O O O O O O O O Hf O O O O Hf O O Hf Hf Hf O O Hf O Hf Hf O O O O O Hf O Eu Al O Al O Eu O O O Eu Eu Al O O O O O O Al O", "tags": "10000100011111010100010000011110100100011101110110011100100100010010101011121212111122212122221111112211112121212221212212112212111122222222112211111111111111111111", "positions_angstrom": [[5.144, 6.163, 11.359], [2.27, 1.735, 8.503], [4.449, 5.534, 6.305], [8.019, 7.15, 5.313], [8.524, 3.012, 6.537], [0.428, 4.566, 10.62], [5.318, 6.712, 5.564], [0.569, 9.319, 8.753], [6.514, 10.289, 7.803], [3.05, 0.806, 9.587], [2.202, 7.898, 12.01], [5.807, 8.419, 9.827], [0.974, 4.949, 16.373], [2.085, 0.29, 12.476], [6.81, 8.898, 8.62], [8.654, 2.134, 13.181], [5.598, 1.404, 5.94], [8.322, 9.055, 9.246], [6.651, 0.181, 6.205], [6.735, 7.722, 7.51], [9.37, 0.597, 7.956], [4.056, 3.109, 11.94], [8.494, 4.187, 7.65], [1.124, 5.967, 8.428], [9.398, 8.479, 7.004], [2.342, 7.92, 7.282], [1.857, 1.486, 6.915], [9.766, 3.437, 10.313], [4.556, 1.271, 10.012], [2.136, 7.093, 13.433], [7.672, 3.044, 12.304], [7.057, 4.287, 8.35], [3.578, 5.011, 13.091], [2.818, 5.676, 6.211], [5.484, 4.293, 8.695], [9.957, 3.695, 19.568], [4.62, 2.615, 6.438], [8.17, 0.663, 5.768], [8.886, 5.684, 7.234], [5.27, 7.805, 11.26], [1.499, 9.291, 12.376], [6.261, 8.382, 12.395], [1.88, 10.378, 6.683], [3.718, 8.256, 11.536], [10.063, 1.948, 10.826], [1.456, 5.66, 10.028], [4.791, 5.529, 7.9], [2.913, 5.951, 14.227], [6.585, 2.026, 11.515], [1.972, 9.331, 7.916], [1.638, 6.504, 6.962], [8.416, 3.912, 11.136], [3.409, 0.568, 13.36], [4.14, 4.847, 11.49], [9.27, 1.555, 6.633], [6.573, 7.714, 5.891], [1.404, 7.067, 10.866], [0.367, 1.914, 6.356], [4.869, 4.063, 5.705], [5.292, 3.985, 10.275], [4.868, 2.918, 8.039], [9.285, 6.987, 6.351], [3.149, 9.836, 8.908], [6.782, 3.914, 13.309], [9.59, 3.572, 8.678], [6.321, 9.27, 5.418], [5.15, 2.397, 10.963], [9.541, 9.507, 8.26], [2.246, 0.803, 10.955], [3.066, 2.214, 6.118], [2.946, 5.066, 10.393], [0.346, 6.641, 5.96], [8.324, 6.097, 15.714], [9.976, 7.389, 18.173], [3.128, 8.926, 19.229], [3.016, 1.029, 22.15], [9.027, 8.544, 19.373], [8.266, 10.121, 21.671], [6.878, 8.811, 17.027], [6.514, 7.716, 23.685], [8.302, 4.853, 19.58], [8.853, 7.962, 16.581], [4.576, 3.578, 17.907], [4.756, 10.078, 19.481], [10.015, 6.277, 22.161], [3.012, 4.902, 23.635], [8.269, 3.612, 23.258], [0.834, 9.021, 17.899], [4.767, 8.864, 23.255], [4.928, 9.081, 16.786], [1.267, 7.393, 21.869], [4.764, 2.147, 21.864], [4.766, 7.395, 21.867], [3.013, 10.153, 23.618], [6.464, 0.889, 19.982], [8.212, 10.265, 19.586], [1.981, 4.816, 15.017], [1.18, 6.377, 17.193], [10.004, 4.909, 15.753], [7.847, 0.237, 17.55], [10.014, 7.715, 23.684], [3.016, 6.276, 22.161], [3.032, 0.848, 20.011], [2.966, 2.338, 18.152], [2.467, 1.604, 15.928], [2.48, 9.374, 15.753], [6.515, 6.279, 22.158], [1.374, 10.166, 19.566], [10.019, 2.462, 23.678], [3.917, 6.473, 15.352], [8.266, 8.866, 23.256], [6.482, 6.02, 20.088], [8.271, 4.871, 21.678], [1.27, 2.146, 21.859], [1.261, 10.118, 21.671], [6.526, 4.737, 15.871], [6.518, 10.158, 23.627], [2.783, 3.428, 19.771], [4.771, 10.119, 21.672], [10.02, 4.905, 23.636], [1.202, 4.652, 19.598], [3.016, 2.459, 23.685], [4.52, 0.912, 17.876], [10.018, 0.561, 20.029], [4.761, 4.869, 21.679], [4.765, 3.612, 23.26], [10.243, 6.232, 19.928], [6.516, 4.905, 23.629], [4.761, 5.016, 19.469], [7.878, 8.816, 13.449], [1.072, 0.121, 16.369], [8.587, 5.828, 17.842], [8.264, 7.396, 21.867], [10.018, 1.027, 22.152], [6.516, 2.465, 23.681], [1.266, 8.862, 23.256], [6.516, 1.03, 22.153], [3.018, 7.713, 23.687], [10.015, 10.156, 23.626], [8.267, 2.146, 21.865], [6.425, 8.999, 19.003], [4.669, 6.281, 17.869], [1.268, 3.611, 23.257], [1.266, 4.867, 21.676], [4.236, 0.196, 15.461], [8.224, 0.718, 15.814], [8.583, 7.084, 14.004], [5.341, 5.968, 16.298], [1.3, 1.061, 18.133], [3.042, 7.831, 17.324], [4.797, 2.466, 14.9], [1.521, 3.9, 17.499], [2.979, 5.974, 19.991], [6.342, 2.212, 17.925], [2.895, 2.748, 13.99], [9.82, 1.11, 12.386], [7.206, 9.888, 15.105], [0.971, 1.276, 13.137], [9.098, 10.002, 12.555], [6.546, 7.176, 15.943], [6.796, 3.657, 19.309], [7.311, 2.188, 15.872], [6.349, 3.283, 14.877], [9.885, 0.478, 15.514]]}, "structure_after_r2SCAN": {"cell_angstrom": [10.5, 10.5, 29.0], "elements": "O O Si O O O O O O Si Si O Si Si Si O O O Si O O O Si O O O Si Si O O Si O O O Si O Si O O Si O O O O O Si O Si O Si Si O O Si Si Si O O O O O Si O O O O Si Si O O O O Hf Hf O Hf O O Hf O Hf O O Hf Hf O Hf O Hf O O O O O O Hf O O O O O Hf O Hf O O Hf Hf O O Hf O O O O O O O O O Hf O O O O Hf O O Hf Hf Hf O O Hf O Hf Hf O O O O O Hf O Eu Al O Al O Eu O O O Eu Eu Al O O O O O O Al O", "tags": "10000100011111010100010000011110100100011101110110011100100100010010101011121212111122212122221111112211112121212221212212112212111122222222112211111111111111111111", "positions_angstrom": [[5.152, 6.346, 11.374], [2.27, 1.735, 8.503], [4.449, 5.534, 6.305], [8.019, 7.15, 5.313], [8.524, 3.012, 6.537], [0.419, 4.621, 10.628], [5.318, 6.712, 5.564], [0.569, 9.319, 8.753], [6.514, 10.289, 7.803], [3.021, 0.821, 9.608], [2.019, 8.083, 11.868], [5.788, 8.502, 9.828], [0.728, 5.462, 16.261], [1.959, 0.483, 12.449], [6.81, 8.898, 8.62], [8.536, 2.459, 13.194], [5.598, 1.404, 5.94], [8.323, 9.047, 9.238], [6.651, 0.181, 6.205], [6.735, 7.722, 7.51], [9.37, 0.597, 7.956], [3.993, 3.351, 11.947], [8.494, 4.187, 7.65], [1.124, 5.967, 8.428], [9.398, 8.479, 7.004], [2.342, 7.92, 7.282], [1.857, 1.486, 6.915], [9.733, 3.517, 10.314], [4.482, 1.363, 10.101], [1.858, 7.296, 13.278], [7.569, 3.301, 12.229], [7.057, 4.287, 8.35], [3.49, 5.315, 13.082], [2.818, 5.676, 6.211], [5.484, 4.293, 8.695], [9.686, 4.68, 19.351], [4.62, 2.615, 6.438], [8.17, 0.663, 5.768], [8.886, 5.684, 7.234], [5.165, 7.994, 11.265], [1.371, 9.494, 12.26], [5.983, 8.734, 12.447], [1.88, 10.378, 6.683], [3.561, 8.346, 11.415], [9.964, 2.048, 10.9], [1.402, 5.759, 10.032], [4.791, 5.529, 7.9], [2.756, 6.32, 14.137], [6.508, 2.192, 11.54], [1.972, 9.331, 7.916], [1.638, 6.504, 6.962], [8.361, 4.069, 11.033], [3.286, 0.846, 13.294], [4.118, 5.071, 11.51], [9.27, 1.555, 6.633], [6.573, 7.714, 5.891], [1.226, 7.216, 10.749], [0.367, 1.914, 6.356], [4.869, 4.063, 5.705], [5.245, 4.103, 10.267], [4.868, 2.918, 8.039], [9.285, 6.987, 6.351], [3.149, 9.836, 8.908], [6.617, 4.289, 13.056], [9.59, 3.572, 8.678], [6.321, 9.27, 5.418], [5.058, 2.546, 11.002], [9.541, 9.507, 8.26], [2.132, 0.958, 10.916], [3.066, 2.214, 6.118], [2.916, 5.282, 10.424], [0.346, 6.641, 5.96], [8.099, 6.6, 15.469], [9.73, 8.122, 17.799], [2.861, 9.793, 19.201], [2.742, 2.002, 21.875], [8.455, 9.385, 18.523], [7.992, 11.094, 21.396], [6.813, 9.402, 17.083], [6.241, 8.689, 23.41], [7.973, 5.742, 19.352], [8.784, 8.527, 16.041], [4.232, 4.318, 17.696], [4.54, 10.867, 19.216], [9.742, 7.25, 21.886], [2.738, 5.875, 23.36], [7.995, 4.585, 22.983], [0.608, 9.655, 17.797], [4.493, 9.836, 22.98], [4.81, 9.709, 17.095], [0.993, 8.366, 21.594], [4.49, 3.12, 21.589], [4.492, 8.368, 21.592], [2.74, 11.126, 23.343], [6.221, 1.806, 19.702], [7.884, 11.102, 19.352], [1.804, 5.272, 14.99], [0.919, 6.843, 17.191], [9.771, 5.468, 15.628], [7.429, 0.967, 17.339], [9.74, 8.688, 23.409], [2.742, 7.249, 21.886], [2.734, 1.765, 19.762], [2.679, 3.061, 18.052], [2.274, 2.125, 15.766], [2.36, 9.884, 15.777], [6.241, 7.252, 21.883], [1.124, 10.953, 19.356], [9.746, 3.435, 23.403], [3.732, 7.035, 15.155], [7.992, 9.839, 22.981], [6.218, 6.904, 19.852], [7.997, 5.844, 21.403], [0.996, 3.119, 21.584], [0.987, 11.091, 21.396], [6.277, 5.384, 15.587], [6.244, 11.131, 23.352], [2.562, 4.381, 19.571], [4.497, 11.092, 21.397], [9.747, 5.878, 23.36], [0.964, 5.571, 19.325], [2.742, 3.432, 23.41], [4.254, 1.667, 17.657], [9.733, 1.304, 19.755], [4.487, 5.842, 21.404], [4.491, 4.585, 22.984], [9.919, 7.228, 19.667], [6.242, 5.878, 23.354], [4.528, 5.739, 19.246], [7.542, 9.136, 13.604], [0.903, 0.682, 16.163], [8.208, 6.653, 17.593], [7.99, 8.368, 21.592], [9.744, 2.0, 21.876], [6.242, 3.438, 23.406], [0.992, 9.835, 22.981], [6.242, 2.003, 21.878], [2.744, 8.686, 23.412], [9.741, 11.129, 23.351], [7.993, 3.119, 21.59], [6.216, 9.804, 19.134], [4.615, 6.939, 17.652], [0.995, 4.584, 22.982], [0.992, 5.84, 21.401], [4.19, 0.668, 15.448], [7.95, 1.341, 15.605], [8.254, 7.329, 13.691], [5.19, 6.694, 16.042], [1.063, 1.711, 17.863], [2.86, 8.384, 17.494], [4.637, 2.976, 14.823], [1.18, 4.398, 17.379], [2.717, 6.942, 19.608], [6.066, 3.036, 17.612], [2.646, 3.12, 13.867], [9.63, 1.287, 12.481], [6.829, 10.498, 15.079], [0.806, 1.391, 13.172], [8.782, 10.268, 12.692], [6.384, 7.924, 15.692], [6.448, 4.557, 19.068], [7.214, 2.908, 15.628], [6.129, 3.867, 14.656], [9.612, 0.933, 15.482]]}, "run_times": ["melt and quench of 2 cells with the learned potential PET-MAD, 64 runs (164 atoms): 2,429 to 6,359 s each on 4 vCPUs (AMD EPYC, Intel Xeon).", "r²SCAN relaxation in VASP, 128 runs (164 atoms): 1,006 to 4,947 s each on 16 vCPUs (AMD EPYC, Intel Xeon).", "HSE06 single point in VASP, 4 runs (164 atoms): 1,212 to 1,855 s each on 16 vCPUs (AMD EPYC)."]}